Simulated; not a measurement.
{"formula": "K2CeScSe4", "space_group": "P2/m", "property": "band gap", "method": {"name": "HSE06, without phonons or spin–orbit coupling", "program": "dft", "known_error": "We have no test on such magnets, and in our tests on 44 magnetic insulators of 3d metals HSE06 missed the measured gap by 0.7 eV on average."}, "notes": ["The least direct gap is taken within one spin.", "Coordinates of k are in the reciprocal axes of the conventional cell.", "The remaining notes are on the crystal's structure and ground state.", "r²SCAN leaves the 4f electron of trivalent Ce at the Fermi level, which can make an insulator a metal. A partly filled 4f shell has several states in r²SCAN, and a calculation can end in one that is up to 0.1 eV per atom above the lowest.", "r²SCAN+rVV10 can choose the wrong magnetic order, or give one to a crystal that really has none."], "caution": "The crystal's structure or ground state is in some doubt; see the notes after the results.", "values": {"band_gap_eV": 2.49, "gap_type": "between opposite spins", "valence_top_at": "Γ", "conduction_bottom_at": "zone-boundary point k = (0.5, 0.5, −0.5)", "least_direct_gap_eV": 2.54, "least_direct_gap_at": "Γ"}, "structure": {"cell": {"a": 7.243, "b": 4.174, "c": 7.91, "beta": 107.63}, "sites": [["K", "1a", 0, 0, 0], ["K", "1e", 0.5, 0.5, 0], ["Ce", "1f", 0, 0.5, 0.5], ["Sc", "1g", 0.5, 0, 0.5], ["Se", "2m", 0.2567, 0, 0.7092], ["Se", "2n", 0.2841, 0.5, 0.2994]], "relaxed_in": "r²SCAN+rVV10", "starting_structure": "a calculated one from the Alexandria database"}, "ground_state": {"method": "r²SCAN+rVV10", "program": "dft", "energy_above_hull_meV_per_atom": 30, "band_gap_eV": 0.51, "magnetic_order": "ferromagnetic", "kind_of_order_is_decided_in_this_method": false}, "notes_on_the_results": {"notes": ["The valence top is in the minority spin, and the conduction bottom in the other.", "The remaining notes are on the crystal's structure and ground state.", "The magnetic order is undecided, since the lowest states are too close to rank with confidence.", "The gap depends on the order: in r²SCAN+rVV10 and on the same k-points, another state, with opposed spins and no net moment, has a gap that is 0.06 eV wider."]}, "run_times": {"this_property": ["HSE06 single point with band energies (8 atoms, 45 k-points, bands at 7 k-points, spin-polarised): 4.7 min on 16 vCPUs (Intel Xeon)."]}}